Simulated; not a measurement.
{"subject": "A step of wet etching: the Si–N bond of Si(NH₂)(OH)₂–NHSiH₃, attacked in water by OH⁻, with 3 further water molecules", "context": "The cluster is a free molecule that stands for one site of silicon nitride, with no lattice to hold it. The etchant is met in TMAH, KOH and ammonia baths. Clusters and etchants are crossed systematically, so this needn't be a workable etch, and one step's rate isn't a film's etch rate.", "cluster_smiles": "N[Si:1](O)(O)[NH:2][SiH3]", "etchant_smiles": "[OH-:3]", "numbered_atoms": "1 is the centre, 2 leaves it, and 3 or an atom like it attacks. Protons on N, O, S and halogens are free to move, so the names are of the starting forms.", "total_charge": -1, "method": {"search": "A learned potential (OrbMol-v2), with a correction for the solvent that we fitted to DFT, searched at random for the complexes, intermediates and saddles, with protons passing directly or by way of the other molecules. It kept only paths on which the named etchant breaks the named bond, though a water may bind the centre too, and which leave the cluster's other bonds whole. So an attack by another of the molecules, on another bond or on a capping group may be faster. Most of that search ran on a quicker network that we taught to copy the potential, which then refined the lowest. All structures are closed shells, so no path by way of radicals, or of the solid's own electrons and holes, was searched.", "structures_and_vibrations": "B3LYP-D4 in PySCF, in a C-PCM continuum of water with SMD's radii (but at least 2 Å for metals), then converged the lowest candidates, followed each saddle downhill to both its ends by relaxations in short steps, and gave the vibrations, by differences of its forces. Its basis is def2-SVP on H to F, and def2-TZVP on heavier atoms without the main groups' f functions, with diffuse functions on N, chalcogens and halogens. Every structure, vibration and energy here is from DFT or beyond. ", "energies": "Final energies are single points by PySCF, in the def2-TZVPD basis with density fitting, in SMD's continuum of water at 25 °C, with SMD18's radii for Br and I and at least 2 Å for each metal. Elements past Kr have def2's scalar-relativistic core potentials, and there is no other relativity, no spin–orbit coupling and no counterpoise correction. The second continuum is C-PCM, with 1.2 times the van der Waals radii (1.32 Å for H, and at least 2.4 Å for metals) and no surface tensions. The values in a vacuum are on the same structures. There most ions with two or more negative charges don't bind their last electrons, which only the basis holds in. CCSD(T) is a composite estimate of its basis limit in a vacuum, with ωB97M-V's solvation energy added: Hartree–Fock in quadruple zeta, MP2's correlation extrapolated from triple and quadruple zeta (both by PySCF), and Psi4's DLPNO-CCSD(T) less its local MP2 in triple zeta, with its normal cut-offs, but for a tight one on pairs and looser ones on triples. The bases are jun-cc-pV(n+d)Z for H, B to F and Al to Cl, cc-pwCVnZ for the d block, and aug-cc-pwCVnZ less its highest diffuse shell for the heavier p block, with core potentials from Cu on. The d block's outer cores and the heavier p block's d shells are correlated, and other cores are frozen. On 14 small reactions of ours, the local approximation was 0.014 eV (0.6% of their mean size) from canonical CCSD(T) on average, and at most 0.04 eV (3%), and bound every complex a little too weakly.", "charges_and_bond_orders": "Charges, Wiberg's bond orders (both in intrinsic atomic orbitals) and frontier levels are ωB97M-V's in SMD. Atoms are numbered by their lines in that point's own structure, and angles are in degrees.", "free_energies": "A free energy adds to each method's energy the zero-point and thermal terms of a rigid rotor and harmonic oscillator, with Grimme's free-rotor entropy for soft modes, at 1 mol/L. Each state is the lowest arrangement that was found for it, with no symmetry number or entropy of conformers, so values are for one bond. Changes of conformer and of hydrogen bonds, the moves of protons away from an intermediate's centre or within the reactants' and products' complexes, and a metal's uptake of water are all taken to be fast.", "barriers_and_rates": "The barrier is the largest rise in free energy along the path, from the separate reactants, their complex, or any intermediate that is reached before that rise's top. B3LYP-D4, with estimated thermal terms, judges which minima off the path are so reached. But where such a minimum seemed deep enough to raise the barrier, and its way in lay within about 30 kJ/mol of that top, ωB97M-V at 25 °C settles it for all methods. Every method's barrier is along the path that is lowest by ωB97M-V, which needn't be its own lowest. Rates are Eyring's, with no tunnelling or recrossing. The continuum is that of pure water at 25 °C at every temperature, which is a rough stand-in for a hot or concentrated bath, and its own entropy is counted in the energy. Bringing molecules together costs a gas's entropy here, so a barrier from the separate reactants probably grows too fast with temperature, by roughly 15 kJ/mol in 100 K, and these rates give no reliable activation energy."}, "known_errors": "These calculations missed their check against measurements, in every method. On 31 measured rates of molecules in water, ωB97M-V's barriers are 13 kJ/mol (17%) off on average, which is over a hundredfold in rate. It orders 49 of 53 clearly different pairs of molecules' rates rightly, but its differences are about as far off as the measured ones are large. Against 19 etch rates of Si, Ge and their compounds, each taken as one site's barrier, it's 27 kJ/mol (30%) off, and orders only 16 of 21 clear pairs rightly, so it doesn't predict selectivities. Its 22 activation energies are 30 kJ/mol (51%) too low on average. No molecule tested an oxidation, fluoride's attack on Si, or any bond of Si or Ge but Si–O, and nothing tested HfO₂, ZrO₂, a low-k film or any III–V compound but AlN. For Si–N bonds, ωB97M-V's barriers are 38 kJ/mol (40%) too low on average against six etch rates of silicon nitride, and they wrongly make it faster than silica in dilute HF. Water's own path also runs in such a bath, so a barrier above water's doesn't mean that this etchant slows the step. In our own tests, three new searches in place of the one, with an earlier and less thorough way of following them up, moved 102 barriers by 4 kJ/mol (6%) on average, 13 of them by over 10, and by at most 26. Converging and vibrating the structures again in a triple-zeta basis on every atom moved 21 smaller cases' barriers by 1.2 kJ/mol (1.4%) on average, and by at most 4. The forces leave out the grid's response. Adding it, on a finer grid, moved 34 structures' free energies by 0.3 kJ/mol on average (0.4% of a typical barrier), and by at most 3.", "separate_reactants": {"about": "The zero of every level is the cluster alone at 1 mol/L, and the etchant together with its waters at 1 mol/L, each in the continuum.", "cluster": {"centre": "Si2", "centre's_charge": 1.86, "centre's_neighbours": [{"atoms": "Si2–N5", "group": "NH(Si), which leaves", "length_ang": 1.712, "bond_order": 0.77, "charge": -1.21, "hydrogen_bonds_accepted": 0}, {"atoms": "Si2–N1", "group": "NH₂", "length_ang": 1.702, "bond_order": 0.82, "charge": -1.06, "hydrogen_bonds_accepted": 0, "angle_from_the_leaving_atom": 106}, {"atoms": "Si2–O3", "group": "OH", "length_ang": 1.654, "bond_order": 0.73, "charge": -0.92, "hydrogen_bonds_accepted": 0, "angle_from_the_leaving_atom": 109}, {"atoms": "Si2–O4", "group": "OH", "length_ang": 1.652, "bond_order": 0.73, "charge": -0.92, "hydrogen_bonds_accepted": 0, "angle_from_the_leaving_atom": 116}], "highest_filled_eV": -9.801, "lowest_empty_eV": 0.714}, "etchant_with_its_waters": {"molecules": "OH⁻ + 3 H₂O", "highest_filled_eV": -9.85}}, "mechanism": "associative: the centre takes a new group, and the bond breaks afterwards", "lowest_path_found": [{"point": "the reactants' complex", "molecules": "Si₂H₇N₂O₂⁻ + 4 H₂O", "free_energy_at_25_C_kJ_per_mol": {"ωB97M-V": 1.3, "PBE0-D3(BJ)": -1.5, "r²SCAN-D4": -6.8, "LC-ωPBE-D3(BJ)": 7.6, "CCSD(T)": 2.6, "ωB97M-V in C-PCM": -1.3}, "energy_without_thermal_terms_by_ωB97M-V_kJ_per_mol": -78.8, "centre": "Si2", "centre's_charge": 1.79, "centre's_neighbours": [{"atoms": "Si2–N5", "group": "NH(Si), which leaves", "length_ang": 1.737, "bond_order": 0.72, "charge": -1.2, "hydrogen_bonds_accepted": 0}, {"atoms": "Si2–N1", "group": "NH₂", "length_ang": 1.75, "bond_order": 0.69, "charge": -1.03, "hydrogen_bonds_accepted": 1, "angle_from_the_leaving_atom": 108}, {"atoms": "Si2–O3", "group": "O", "length_ang": 1.595, "bond_order": 0.96, "charge": -1.09, "hydrogen_bonds_accepted": 2, "angle_from_the_leaving_atom": 113}, {"atoms": "Si2–O4", "group": "OH", "length_ang": 1.669, "bond_order": 0.7, "charge": -0.95, "hydrogen_bonds_accepted": 0, "angle_from_the_leaving_atom": 106}]}, {"point": "saddle 1", "what": "Between the two ends of its descents, Si2–O8 forms.", "unstable_mode_per_cm": "121i", "that_mode_mostly_changes": ["Si2–O8"], "free_energy_at_25_C_kJ_per_mol": {"ωB97M-V": 44.7, "PBE0-D3(BJ)": 48.9, "r²SCAN-D4": 42.0, "LC-ωPBE-D3(BJ)": 50.9, "CCSD(T)": 49.3, "ωB97M-V in C-PCM": 44.9}, "energy_without_thermal_terms_by_ωB97M-V_kJ_per_mol": -23.2, "centre": "Si2", "centre's_charge": 1.83, "centre's_neighbours": [{"atoms": "Si2–N5", "group": "NH(Si), which leaves", "length_ang": 1.721, "bond_order": 0.75, "charge": -1.2, "hydrogen_bonds_accepted": 0}, {"atoms": "Si2–N1", "group": "NH₂", "length_ang": 1.731, "bond_order": 0.76, "charge": -1.02, "hydrogen_bonds_accepted": 1, "angle_from_the_leaving_atom": 117}, {"atoms": "Si2–O3", "group": "OH", "length_ang": 1.663, "bond_order": 0.72, "charge": -0.93, "hydrogen_bonds_accepted": 0, "angle_from_the_leaving_atom": 114}, {"atoms": "Si2–O4", "group": "OH", "length_ang": 1.677, "bond_order": 0.68, "charge": -0.93, "hydrogen_bonds_accepted": 0, "angle_from_the_leaving_atom": 103}, {"atoms": "Si2–O8", "group": "OH", "length_ang": 2.579, "bond_order": 0.14, "charge": -0.93, "hydrogen_bonds_accepted": 2, "angle_from_the_leaving_atom": 78}]}, {"point": "intermediate 1", "what": "an adduct", "molecules": "Si₂H₉N₂O₃⁻ + 3 H₂O", "free_energy_at_25_C_kJ_per_mol": {"ωB97M-V": 17.7, "PBE0-D3(BJ)": 23.8, "r²SCAN-D4": 15.6, "LC-ωPBE-D3(BJ)": 25.0, "CCSD(T)": 17.7, "ωB97M-V in C-PCM": 16.3}, "energy_without_thermal_terms_by_ωB97M-V_kJ_per_mol": -71.0, "centre": "Si2", "centre's_charge": 1.78, "centre's_neighbours": [{"atoms": "Si2–N5", "group": "NH(Si), which leaves", "length_ang": 1.754, "bond_order": 0.72, "charge": -1.18, "hydrogen_bonds_accepted": 0}, {"atoms": "Si2–N1", "group": "NH₂", "length_ang": 1.774, "bond_order": 0.69, "charge": -1.0, "hydrogen_bonds_accepted": 1, "angle_from_the_leaving_atom": 121}, {"atoms": "Si2–O3", "group": "OH", "length_ang": 1.704, "bond_order": 0.67, "charge": -0.93, "hydrogen_bonds_accepted": 0, "angle_from_the_leaving_atom": 120}, {"atoms": "Si2–O4", "group": "OH", "length_ang": 1.805, "bond_order": 0.52, "charge": -0.92, "hydrogen_bonds_accepted": 1, "angle_from_the_leaving_atom": 93}, {"atoms": "Si2–O7", "group": "OH", "length_ang": 1.799, "bond_order": 0.51, "charge": -0.9, "hydrogen_bonds_accepted": 1, "angle_from_the_leaving_atom": 91}]}, {"point": "saddle 2", "what": "Between the two ends of its descents, H24 moves from O10 to N1.", "unstable_mode_per_cm": "775i", "that_mode_mostly_changes": ["O10–H24", "N1–H24"], "free_energy_at_25_C_kJ_per_mol": {"ωB97M-V": 37.7, "PBE0-D3(BJ)": 36.5, "r²SCAN-D4": 25.8, "LC-ωPBE-D3(BJ)": 40.3, "CCSD(T)": 39.8, "ωB97M-V in C-PCM": 37.8}, "energy_without_thermal_terms_by_ωB97M-V_kJ_per_mol": -45.7, "centre": "Si2", "centre's_charge": 1.8, "centre's_neighbours": [{"atoms": "Si2–N5", "group": "NH(Si), which leaves", "length_ang": 1.741, "bond_order": 0.75, "charge": -1.18, "hydrogen_bonds_accepted": 0}, {"atoms": "Si2–N1", "group": "NH₃", "length_ang": 1.836, "bond_order": 0.56, "charge": -0.86, "hydrogen_bonds_accepted": 0, "angle_from_the_leaving_atom": 117}, {"atoms": "Si2–O3", "group": "OH", "length_ang": 1.694, "bond_order": 0.69, "charge": -0.92, "hydrogen_bonds_accepted": 0, "angle_from_the_leaving_atom": 124}, {"atoms": "Si2–O4", "group": "OH", "length_ang": 1.784, "bond_order": 0.55, "charge": -0.92, "hydrogen_bonds_accepted": 1, "angle_from_the_leaving_atom": 94}, {"atoms": "Si2–O7", "group": "OH", "length_ang": 1.782, "bond_order": 0.53, "charge": -0.91, "hydrogen_bonds_accepted": 1, "angle_from_the_leaving_atom": 92}], "other_changing_bonds": [{"atoms": "N1–H24", "length_ang": 1.217, "bond_order": 0.51}, {"atoms": "O10–H24", "length_ang": 1.313, "bond_order": 0.35}]}, {"point": "intermediate 2", "what": "an adduct", "molecules": "Si₂H₁₀N₂O₃ + OH⁻ + 2 H₂O", "free_energy_at_25_C_kJ_per_mol": {"ωB97M-V": 7.6, "PBE0-D3(BJ)": 9.9, "r²SCAN-D4": 0.9, "LC-ωPBE-D3(BJ)": 11.2, "CCSD(T)": 11.4, "ωB97M-V in C-PCM": 8.0}, "energy_without_thermal_terms_by_ωB97M-V_kJ_per_mol": -78.4, "centre": "Si2", "centre's_charge": 1.8, "centre's_neighbours": [{"atoms": "Si2–N5", "group": "NH(Si), which leaves", "length_ang": 1.755, "bond_order": 0.69, "charge": -1.18, "hydrogen_bonds_accepted": 1}, {"atoms": "Si2–N1", "group": "NH₃", "length_ang": 2.04, "bond_order": 0.38, "charge": -0.76, "hydrogen_bonds_accepted": 0, "angle_from_the_leaving_atom": 88}, {"atoms": "Si2–O3", "group": "OH", "length_ang": 1.73, "bond_order": 0.61, "charge": -0.97, "hydrogen_bonds_accepted": 0, "angle_from_the_leaving_atom": 93}, {"atoms": "Si2–O4", "group": "OH", "length_ang": 1.672, "bond_order": 0.73, "charge": -0.97, "hydrogen_bonds_accepted": 0, "angle_from_the_leaving_atom": 120}, {"atoms": "Si2–O10", "group": "OH", "length_ang": 1.691, "bond_order": 0.68, "charge": -0.93, "hydrogen_bonds_accepted": 0, "angle_from_the_leaving_atom": 119}], "imaginary_modes_counted_as_real_per_cm": ["7i"]}, {"point": "saddle 3", "what": "Between the two ends of its descents, H21 moves from O10 to O9.", "unstable_mode_per_cm": "386i", "that_mode_mostly_changes": ["O9–H21", "O10–H21"], "free_energy_at_25_C_kJ_per_mol": {"ωB97M-V": 7.6, "PBE0-D3(BJ)": 9.3, "r²SCAN-D4": -2.6, "LC-ωPBE-D3(BJ)": 10.0, "CCSD(T)": 12.6, "ωB97M-V in C-PCM": 13.0}, "energy_without_thermal_terms_by_ωB97M-V_kJ_per_mol": -68.7, "centre": "Si2", "centre's_charge": 1.8, "centre's_neighbours": [{"atoms": "Si2–N5", "group": "NH(Si), which leaves", "length_ang": 1.756, "bond_order": 0.7, "charge": -1.18, "hydrogen_bonds_accepted": 1}, {"atoms": "Si2–N1", "group": "NH₃", "length_ang": 2.07, "bond_order": 0.36, "charge": -0.76, "hydrogen_bonds_accepted": 0, "angle_from_the_leaving_atom": 87}, {"atoms": "Si2–O3", "group": "OH", "length_ang": 1.69, "bond_order": 0.68, "charge": -0.93, "hydrogen_bonds_accepted": 0, "angle_from_the_leaving_atom": 119}, {"atoms": "Si2–O4", "group": "OH", "length_ang": 1.747, "bond_order": 0.58, "charge": -0.94, "hydrogen_bonds_accepted": 0, "angle_from_the_leaving_atom": 93}, {"atoms": "Si2–O10", "group": "OH", "length_ang": 1.649, "bond_order": 0.77, "charge": -0.97, "hydrogen_bonds_accepted": 1, "angle_from_the_leaving_atom": 119}], "other_changing_bonds": [{"atoms": "O9–H21", "length_ang": 1.318, "bond_order": 0.35}, {"atoms": "O10–H21", "length_ang": 1.126, "bond_order": 0.51}]}, {"point": "intermediate 3", "what": "an adduct", "molecules": "Si₂H₉N₂O₃⁻ + 3 H₂O", "free_energy_at_25_C_kJ_per_mol": {"ωB97M-V": -6.1, "PBE0-D3(BJ)": -2.1, "r²SCAN-D4": -10.8, "LC-ωPBE-D3(BJ)": -2.6, "CCSD(T)": -3.3, "ωB97M-V in C-PCM": -4.7}, "energy_without_thermal_terms_by_ωB97M-V_kJ_per_mol": -79.8, "centre": "Si2", "centre's_charge": 1.78, "centre's_neighbours": [{"atoms": "Si2–N5", "group": "NH(Si), which leaves", "length_ang": 1.748, "bond_order": 0.72, "charge": -1.19, "hydrogen_bonds_accepted": 0}, {"atoms": "Si2–N1", "group": "NH₃", "length_ang": 2.113, "bond_order": 0.33, "charge": -0.77, "hydrogen_bonds_accepted": 0, "angle_from_the_leaving_atom": 86}, {"atoms": "Si2–O3", "group": "OH", "length_ang": 1.701, "bond_order": 0.67, "charge": -0.94, "hydrogen_bonds_accepted": 0, "angle_from_the_leaving_atom": 118}, {"atoms": "Si2–O4", "group": "OH", "length_ang": 1.761, "bond_order": 0.57, "charge": -0.94, "hydrogen_bonds_accepted": 0, "angle_from_the_leaving_atom": 91}, {"atoms": "Si2–O7", "group": "O", "length_ang": 1.628, "bond_order": 0.83, "charge": -1.03, "hydrogen_bonds_accepted": 3, "angle_from_the_leaving_atom": 121}]}, {"point": "saddle 4", "what": "Between the two ends of its descents, H19 moves from O9 to N5.", "unstable_mode_per_cm": "931i", "that_mode_mostly_changes": ["O9–H19", "N5–H19"], "free_energy_at_25_C_kJ_per_mol": {"ωB97M-V": 40.4, "PBE0-D3(BJ)": 37.2, "r²SCAN-D4": 24.1, "LC-ωPBE-D3(BJ)": 40.8, "CCSD(T)": 43.7, "ωB97M-V in C-PCM": 46.5}, "energy_without_thermal_terms_by_ωB97M-V_kJ_per_mol": -36.1, "note": "By ωB97M-V, with the thermal terms, it lies under a neighbouring minimum, and so is no barrier from that side.", "centre": "Si2", "centre's_charge": 1.79, "centre's_neighbours": [{"atoms": "Si2–N5", "group": "NH₂(Si), which leaves", "length_ang": 1.948, "bond_order": 0.47, "charge": -1.04, "hydrogen_bonds_accepted": 0}, {"atoms": "Si2–N1", "group": "NH₃", "length_ang": 2.018, "bond_order": 0.38, "charge": -0.76, "hydrogen_bonds_accepted": 0, "angle_from_the_leaving_atom": 175}, {"atoms": "Si2–O3", "group": "OH", "length_ang": 1.683, "bond_order": 0.69, "charge": -0.95, "hydrogen_bonds_accepted": 0, "angle_from_the_leaving_atom": 92}, {"atoms": "Si2–O4", "group": "OH", "length_ang": 1.692, "bond_order": 0.68, "charge": -0.93, "hydrogen_bonds_accepted": 0, "angle_from_the_leaving_atom": 93}, {"atoms": "Si2–O8", "group": "O", "length_ang": 1.607, "bond_order": 0.88, "charge": -1.09, "hydrogen_bonds_accepted": 2, "angle_from_the_leaving_atom": 93}], "other_changing_bonds": [{"atoms": "N5–H19", "length_ang": 1.23, "bond_order": 0.49}, {"atoms": "O9–H19", "length_ang": 1.295, "bond_order": 0.36}]}, {"point": "intermediate 4", "what": "an adduct", "molecules": "Si₂H₁₀N₂O₃ + OH⁻ + 2 H₂O", "free_energy_at_25_C_kJ_per_mol": {"ωB97M-V": 40.4, "PBE0-D3(BJ)": 41.6, "r²SCAN-D4": 30.1, "LC-ωPBE-D3(BJ)": 43.0, "CCSD(T)": 44.3, "ωB97M-V in C-PCM": 50.3}, "energy_without_thermal_terms_by_ωB97M-V_kJ_per_mol": -44.5, "centre": "Si2", "centre's_charge": 1.79, "centre's_neighbours": [{"atoms": "Si2–N5", "group": "NH₂(Si), which leaves", "length_ang": 2.069, "bond_order": 0.37, "charge": -0.96, "hydrogen_bonds_accepted": 0}, {"atoms": "Si2–N1", "group": "NH₃", "length_ang": 1.98, "bond_order": 0.41, "charge": -0.76, "hydrogen_bonds_accepted": 0, "angle_from_the_leaving_atom": 175}, {"atoms": "Si2–O3", "group": "OH", "length_ang": 1.661, "bond_order": 0.73, "charge": -0.98, "hydrogen_bonds_accepted": 0, "angle_from_the_leaving_atom": 90}, {"atoms": "Si2–O4", "group": "OH", "length_ang": 1.684, "bond_order": 0.69, "charge": -0.92, "hydrogen_bonds_accepted": 0, "angle_from_the_leaving_atom": 90}, {"atoms": "Si2–O8", "group": "O", "length_ang": 1.6, "bond_order": 0.9, "charge": -1.09, "hydrogen_bonds_accepted": 2, "angle_from_the_leaving_atom": 90}]}, {"point": "saddle 5", "what": "Between the two ends of its descents, Si2–N5 breaks and H13 moves from O3 to O9.", "unstable_mode_per_cm": "149i", "that_mode_mostly_changes": ["Si2–N5"], "free_energy_at_25_C_kJ_per_mol": {"ωB97M-V": 39.4, "PBE0-D3(BJ)": 41.8, "r²SCAN-D4": 29.5, "LC-ωPBE-D3(BJ)": 43.9, "CCSD(T)": 45.4, "ωB97M-V in C-PCM": 50.9}, "energy_without_thermal_terms_by_ωB97M-V_kJ_per_mol": -42.7, "note": "By ωB97M-V, with the thermal terms, it lies under a neighbouring minimum, and so is no barrier from that side.", "centre": "Si2", "centre's_charge": 1.81, "centre's_neighbours": [{"atoms": "Si2–N5", "group": "NH₂(Si), which leaves", "length_ang": 2.325, "bond_order": 0.24, "charge": -0.98, "hydrogen_bonds_accepted": 0}, {"atoms": "Si2–N1", "group": "NH₃", "length_ang": 1.938, "bond_order": 0.43, "charge": -0.76, "hydrogen_bonds_accepted": 0, "angle_from_the_leaving_atom": 173}, {"atoms": "Si2–O3", "group": "OH", "length_ang": 1.639, "bond_order": 0.78, "charge": -0.99, "hydrogen_bonds_accepted": 0, "angle_from_the_leaving_atom": 86}, {"atoms": "Si2–O4", "group": "OH", "length_ang": 1.672, "bond_order": 0.7, "charge": -0.92, "hydrogen_bonds_accepted": 0, "angle_from_the_leaving_atom": 86}, {"atoms": "Si2–O8", "group": "O", "length_ang": 1.588, "bond_order": 0.94, "charge": -1.1, "hydrogen_bonds_accepted": 2, "angle_from_the_leaving_atom": 88}], "other_changing_bonds": [{"atoms": "O3–H13", "length_ang": 1.044, "bond_order": 0.62}, {"atoms": "O9–H13", "length_ang": 1.497, "bond_order": 0.23}]}, {"point": "the products' complex", "molecules": "SiH₄NO₃⁻ + SiH₅N + 3 H₂O", "free_energy_at_25_C_kJ_per_mol": {"ωB97M-V": -30.1, "PBE0-D3(BJ)": -32.3, "r²SCAN-D4": -37.9, "LC-ωPBE-D3(BJ)": -24.1, "CCSD(T)": -29.8, "ωB97M-V in C-PCM": -27.7}, "energy_without_thermal_terms_by_ωB97M-V_kJ_per_mol": -102.6, "centre": "Si2", "centre's_charge": 1.83, "centre's_neighbours": [{"atoms": "Si2–N5", "group": "NH₂(Si), which leaves", "length_ang": 3.759, "bond_order": 0, "charge": -1.01, "hydrogen_bonds_accepted": 1}, {"atoms": "Si2–N1", "group": "NH₂", "length_ang": 1.747, "bond_order": 0.71, "charge": -1.04, "hydrogen_bonds_accepted": 1}, {"atoms": "Si2–O3", "group": "OH", "length_ang": 1.651, "bond_order": 0.72, "charge": -0.96, "hydrogen_bonds_accepted": 0}, {"atoms": "Si2–O4", "group": "OH", "length_ang": 1.676, "bond_order": 0.69, "charge": -0.93, "hydrogen_bonds_accepted": 0}, {"atoms": "Si2–O7", "group": "O", "length_ang": 1.59, "bond_order": 0.96, "charge": -1.09, "hydrogen_bonds_accepted": 2}]}], "net_reaction": {"about": "That bond's reaction with the neutral reagent, between separate molecules in the continuum with no explicit water, each at 1 mol/L but for water, which is pure. Against eight measured equilibria, ωB97M-V's net reactions are 28 kJ/mol (109%) too favourable for the four in which HF replaces a borate's OH, and 6 (47%) off on average for the rest.", "smiles": "N[Si](O)(O)N[SiH3] + O >> N[SiH3] + N[Si](O)(O)O", "free_energy_at_25_C_kJ_per_mol": {"ωB97M-V": -38.7, "PBE0-D3(BJ)": -35.5, "r²SCAN-D4": -41.0, "LC-ωPBE-D3(BJ)": -34.6, "CCSD(T)": -36.9, "ωB97M-V in C-PCM": -43.2}, "energy_without_thermal_terms_by_ωB97M-V_kJ_per_mol": -22.3}, "other_saddles_or_held_points": {"about": "These are the structures' own B3LYP-D4 energies, with no thermal terms, above the reactants' complex. None is on the paths above.", "list": [{"between": ["the products' complex", "an adduct"], "is_a_saddle": true, "energy_kJ_per_mol": 65.4, "changing_bonds_ang": ["Si–N 2.14", "O–H 1.18", "O–H 1.24"]}, {"between": ["the products' complex", "intermediate 1"], "is_a_saddle": true, "energy_kJ_per_mol": 72.8, "changing_bonds_ang": ["Si–N 1.97", "N–H 1.25", "O–H 1.26"]}, {"between": ["intermediate 1", "an adduct"], "is_a_saddle": true, "energy_kJ_per_mol": 73.0, "changing_bonds_ang": ["N–H 1.30", "O–H 1.23"]}, {"between": ["the reactants' complex", "intermediate 3"], "is_a_saddle": true, "energy_kJ_per_mol": 78.9, "changing_bonds_ang": ["Si–O 2.45"]}]}, "starts_in_the_search": 9151, "series": ["Si–NHSiH₃, with NH₂ or OH on the centre, in which what changes is the number of OH groups on the centre", "Si(NH₂)(OH)₂–NHSiH₃ with each etchant"], "structures_ang": {"the separate cluster": ["N 1.125 -1.254 0.279", "Si 0.935 0.319 -0.343", "O 1.594 0.679 -1.817", "O 1.819 1.352 0.594", "N -0.753 0.600 -0.397", "Si -1.995 -0.100 0.591", "H 2.022 -1.561 0.650", "H 0.606 -2.039 -0.111", "H 1.221 0.232 -2.591", "H 1.634 1.355 1.545", "H -1.071 1.319 -1.048", "H -1.664 -0.005 2.036", "H -2.218 -1.538 0.284", "H -3.253 0.641 0.328"], "the reactants' complex": ["N -0.775 -1.340 0.251", "Si 0.560 -0.257 0.582", "O 1.040 0.502 -0.736", "O -0.028 0.781 1.750", "N 1.827 -1.166 1.347", "Si 1.784 -2.765 1.985", "O -1.783 2.548 0.431", "O 0.641 3.095 -0.813", "O -2.560 0.363 -1.140", "O -0.406 0.562 -2.923", "H -0.612 -2.081 -0.432", "H -1.246 -1.748 1.060", "H -0.284 -0.271 -3.400", "H -0.686 1.430 1.410", "H 2.733 -0.700 1.408", "H 1.624 -3.814 0.939", "H 0.658 -2.955 2.939", "H 3.062 -3.022 2.697", "H -0.998 2.875 -0.068", "H 0.585 3.326 -1.752", "H 0.836 2.102 -0.796", "H -2.035 -0.283 -0.592", "H -2.152 1.836 -0.145", "H 0.172 0.483 -2.095", "H -1.957 0.499 -1.906"], "saddle 1": ["N -1.415 1.258 0.956", "Si 0.292 1.169 0.685", "O 1.260 0.924 2.015", "O 0.581 2.778 0.314", "N 0.819 0.343 -0.729", "Si 1.148 1.005 -2.287", "O 2.166 -2.503 1.157", "O -0.139 -1.295 1.315", "O -1.456 -2.252 -0.684", "O -2.718 0.151 -1.339", "H -1.757 2.168 1.266", "H -1.815 0.527 1.540", "H 1.180 -0.011 2.279", "H 1.507 3.053 0.258", "H 0.789 -0.673 -0.682", "H 1.442 -0.124 -3.206", "H 2.320 1.921 -2.281", "H 0.008 1.780 -2.848", "H 2.778 -1.798 0.901", "H -0.624 -1.433 2.141", "H 1.265 -2.040 1.246", "H -2.026 -2.964 -0.358", "H -0.958 -1.898 0.144", "H -2.346 -0.750 -1.200", "H -2.299 0.661 -0.602"], "intermediate 1": ["N 0.976 -0.810 0.135", "Si -0.074 0.530 -0.362", "O -1.174 1.191 0.758", "O 1.133 1.743 0.211", "N -0.036 1.135 -2.008", "Si -0.730 0.395 -3.394", "O -1.319 -0.693 -0.799", "O -1.865 -2.324 1.360", "O 1.582 1.395 2.899", "O 0.453 -1.268 2.773", "H 1.978 -0.623 0.117", "H 0.801 -1.703 -0.325", "H -0.816 1.966 1.212", "H 1.971 1.716 -0.271", "H 0.545 1.953 -2.186", "H -0.321 1.202 -4.580", "H -0.270 -1.000 -3.641", "H -2.219 0.362 -3.394", "H -2.195 -0.298 -0.906", "H -1.676 -1.759 0.568", "H -1.165 -2.064 1.991", "H 1.215 0.497 3.029", "H 1.462 1.552 1.927", "H 0.690 -1.135 1.796", "H 1.054 -1.959 3.091"], "saddle 2": ["N 0.936 -0.786 0.197", "Si -0.136 0.603 -0.346", "O -1.242 1.264 0.753", "O 1.072 1.772 0.250", "N 0.003 1.113 -2.005", "Si -0.675 0.332 -3.382", "O -1.342 -0.642 -0.764", "O -1.817 -2.227 1.529", "O 1.512 1.230 2.966", "O 0.503 -1.291 2.637", "H 1.933 -0.578 0.108", "H 0.755 -1.648 -0.322", "H -0.894 2.043 1.209", "H 1.914 1.762 -0.228", "H 0.608 1.909 -2.199", "H -0.212 1.084 -4.582", "H -0.238 -1.080 -3.554", "H -2.163 0.337 -3.414", "H -2.230 -0.274 -0.873", "H -1.718 -1.719 0.692", "H -1.012 -1.959 2.044", "H 1.165 0.299 2.965", "H 1.415 1.501 2.024", "H 0.758 -1.054 1.371", "H 1.106 -1.991 2.927"], "intermediate 2": ["N -1.131 2.325 1.052", "Si -0.820 0.950 -0.422", "O -0.581 -0.172 -1.717", "O -1.632 -0.090 0.604", "N 0.903 1.210 -0.211", "Si 2.061 0.615 -1.354", "O 0.717 -3.156 1.141", "O 1.549 -0.662 2.029", "O -1.169 -2.460 -0.437", "O -1.700 2.052 -1.357", "H -2.132 2.433 1.233", "H -0.702 2.043 1.938", "H -0.759 -1.106 -1.431", "H -1.583 -1.043 0.279", "H 1.229 1.993 0.355", "H 3.377 1.178 -0.933", "H 2.202 -0.861 -1.336", "H 1.846 1.050 -2.758", "H 0.329 -3.646 1.880", "H 1.291 -0.051 1.308", "H -0.074 -2.940 0.512", "H -1.870 -3.087 -0.660", "H -1.828 1.719 -2.257", "H 1.248 -1.551 1.719", "H -0.772 3.256 0.823"], "saddle 3": ["N -0.887 1.930 0.897", "Si 0.725 0.824 0.217", "O 1.548 2.277 0.479", "O 2.153 0.037 -0.410", "N -0.169 0.606 -1.279", "Si 0.542 -0.017 -2.728", "O 1.389 -2.650 0.917", "O -2.141 -1.490 -0.260", "O -1.788 -0.693 2.272", "O 0.470 -0.216 1.471", "H -1.748 1.379 0.953", "H -1.084 2.752 0.321", "H 2.489 2.193 0.269", "H 2.194 -0.910 -0.206", "H -1.026 1.137 -1.426", "H -0.517 0.051 -3.775", "H 0.950 -1.439 -2.610", "H 1.703 0.754 -3.246", "H -1.722 -1.431 2.894", "H -1.479 -0.904 -0.678", "H -0.563 -0.411 1.876", "H -2.071 -1.251 0.712", "H 1.004 -1.763 1.173", "H 0.730 -3.037 0.322", "H -0.702 2.272 1.843"], "intermediate 3": ["N -0.630 -1.201 1.725", "Si 0.615 -0.207 0.337", "O 1.714 -1.404 0.838", "O 1.808 0.613 -0.665", "N 0.422 1.209 1.344", "Si 1.136 2.735 0.998", "O -0.479 -0.582 -0.809", "O 0.040 0.376 -3.152", "O -2.919 0.284 -0.398", "O -1.165 -3.088 -1.122", "H -0.759 -2.171 1.430", "H -1.563 -0.782 1.758", "H 2.557 -1.303 0.373", "H 1.500 0.731 -1.577", "H -0.179 1.181 2.164", "H 0.770 3.312 -0.324", "H 2.619 2.779 1.107", "H 0.616 3.683 2.028", "H -0.269 -1.224 2.682", "H -0.191 -0.042 -2.251", "H 0.374 -0.355 -3.692", "H -1.972 -0.035 -0.547", "H -2.826 1.212 -0.138", "H -0.876 -2.127 -0.994", "H -0.341 -3.596 -1.116"], "saddle 4": ["N 1.601 2.082 -0.580", "Si 0.044 0.814 -0.373", "O -0.458 1.837 0.865", "O -0.332 1.316 -1.945", "N -1.564 -0.277 -0.227", "Si -1.385 -1.930 -0.801", "O 0.604 -1.223 2.475", "O 1.018 -0.428 -0.069", "O -1.891 -0.049 2.254", "O 3.223 -0.837 -1.358", "H 2.213 1.802 -1.350", "H 1.321 3.051 -0.754", "H -1.086 1.399 1.483", "H -1.133 0.933 -2.326", "H -2.391 0.172 -0.636", "H -2.748 -2.461 -1.085", "H -0.609 -2.020 -2.061", "H -0.777 -2.789 0.237", "H -1.802 -0.256 0.979", "H 3.932 -0.512 -0.785", "H 0.817 -0.970 1.532", "H -2.813 -0.178 2.520", "H 2.364 -0.658 -0.838", "H -0.322 -0.901 2.574", "H 2.173 2.082 0.268"], "intermediate 4": ["N 1.203 2.341 -0.395", "Si 0.040 0.748 -0.571", "O -1.137 1.561 0.273", "O 0.115 1.041 -2.226", "N -1.274 -0.818 -0.893", "Si -0.459 -2.387 -1.093", "O -0.076 -0.916 2.560", "O 1.055 -0.242 0.170", "O -2.479 -0.265 1.529", "O 3.508 0.244 0.846", "H 2.105 2.210 -0.862", "H 0.783 3.188 -0.787", "H -1.766 0.949 0.789", "H -0.395 0.465 -2.810", "H -1.934 -0.627 -1.655", "H -1.430 -3.323 -1.721", "H 0.695 -2.252 -2.007", "H -0.074 -2.931 0.221", "H -1.864 -0.808 -0.020", "H 2.537 0.081 0.588", "H 0.401 -0.703 1.714", "H -3.402 -0.185 1.807", "H 3.466 0.813 1.627", "H -1.023 -0.718 2.326", "H 1.404 2.534 0.589"], "saddle 5": ["N 1.231 2.586 -0.147", "Si 0.111 1.009 -0.270", "O -1.064 1.682 0.655", "O 0.009 1.273 -1.917", "N -1.372 -0.749 -0.607", "Si -0.546 -2.268 -0.928", "O 0.171 -0.862 2.745", "O 1.140 -0.039 0.334", "O -2.294 -0.056 2.031", "O 3.213 -0.784 -1.071", "H 2.090 2.491 -0.697", "H 0.765 3.442 -0.465", "H -1.623 1.024 1.241", "H -0.529 0.661 -2.435", "H -2.075 -0.509 -1.313", "H -1.500 -3.269 -1.483", "H 0.512 -2.056 -1.942", "H 0.013 -2.809 0.326", "H -1.870 -0.736 0.301", "H 2.861 -1.374 -1.754", "H 0.596 -0.600 1.885", "H -2.976 0.283 2.628", "H 2.400 -0.498 -0.542", "H -0.780 -0.591 2.602", "H 1.519 2.748 0.823"], "the products' complex": ["N -2.522 0.042 0.487", "Si -1.225 1.182 0.753", "O -0.230 0.502 1.881", "O -1.744 2.520 1.617", "N 0.980 -1.852 1.012", "Si 2.538 -1.521 0.317", "O -0.568 1.573 -0.641", "O 1.829 2.661 -0.655", "O -1.367 -2.116 -0.958", "O -0.103 -0.170 -2.527", "H -3.019 -0.270 1.323", "H -3.218 0.325 -0.204", "H 0.223 -0.343 1.607", "H -2.259 3.167 1.115", "H 0.971 -2.507 1.797", "H 2.363 -0.481 -0.724", "H 3.425 -1.021 1.395", "H 3.200 -2.698 -0.313", "H 0.237 -2.120 0.352", "H 0.901 2.267 -0.632", "H 1.692 3.618 -0.654", "H -0.878 -1.564 -1.609", "H -1.813 -1.429 -0.396", "H 0.860 -0.275 -2.551", "H -0.271 0.510 -1.792"]}, "run_times": ["search by a learned potential (OrbMol-v2) plus a model of solvation (25 atoms): 701 s on 32 vCPUs (AMD EPYC).", "convergence of saddles, with the descents to their ends, by B3LYP-D4 in C-PCM water, in PySCF, 9 runs (25 atoms): 371 to 829 s each on 8 vCPUs (AMD EPYC, Intel Xeon).", "relaxation of the lowest candidates by B3LYP-D4 in C-PCM water, in PySCF, 6 runs (25 atoms): 297 to 467 s each on 8 vCPUs (AMD EPYC, Intel Xeon).", "vibrations by B3LYP-D4 in C-PCM water, in PySCF, 12 runs (14 to 25 atoms): 113 to 692 s each on 16 vCPUs (AMD EPYC, Intel Xeon).", "search by a learned potential (OrbMol-v2) plus a model of solvation, 2 runs (11 to 14 atoms): 58 to 298 s each on 16 vCPUs (AMD EPYC).", "relaxation of the lowest candidates by B3LYP-D4 in C-PCM water, in PySCF, 5 runs (3 to 14 atoms): 17 to 165 s each on 4 vCPUs (AMD EPYC).", "vibrations by B3LYP-D4 in C-PCM water, in PySCF, 4 runs (3 to 11 atoms): 7 to 106 s each on 4 vCPUs (AMD EPYC).", "search by a learned potential (OrbMol-v2) plus a model of solvation, 3 runs (3 to 10 atoms): 10 to 237 s each on 4 vCPUs (AMD EPYC).", "def2-TZVPD single points in PySCF, in four functionals in SMD water, and in ωB97M-V also in C-PCM and a vacuum, 16 runs (3 to 25 atoms): 18 to 963 s each on 4 vCPUs (AMD EPYC, Intel Xeon)."]}